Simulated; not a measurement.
{"formula": "Ca3AlO", "space_group": "Pm-3m", "property": "electric field gradients and quadrupole couplings", "method": {"name": "r²SCAN", "program": "dft", "known_error": "In our tests on 74 crystals, none a known magnet or with a U, 83 quadrupole couplings lay typically 10% from the measured ones, but small ones can be far off, and in four salts with nearly degenerate d orbitals Fe's Mössbauer splittings were mostly 1.6 to 3 times too large."}, "notes": ["The gradients are for atoms at rest. Vzz is the tensor's principal value of largest size. A coupling is the size of eQVzz/h, for the isotope's tabulated quadrupole moment Q (Stone, IAEA, INDC(NDS)-0833, 2021).", "The gradients are those of the magnetic state, whose order, uneven filling of the orbitals or slight distortion can give a site a gradient or an asymmetry that the structure's symmetry forbids. Where it makes a site's atoms differ, the largest is given. An NQR line leaves out the hyperfine field of that order, which would split it.", "The remaining notes are on the crystal's structure and ground state.", "r²SCAN can give a metal moments that are too large, or that the real one lacks, and can choose the wrong order."], "caution": "The crystal's structure or ground state is in some doubt; see the notes after the results.", "structure": {"cell": {"a": 4.822}, "sites": [["Ca", "3c", 0, 0.5, 0.5], ["Al", "1a", 0, 0, 0], ["O", "1b", 0.5, 0.5, 0.5]], "relaxed_in": "r²SCAN", "starting_structure": "a calculated one, made by putting other elements into a structure from the Materials Project or the Crystallography Open Database and relaxing it with the learned potential PET-OMat"}, "values": {"sites": {"Ca": {"Vzz_1e21_V_per_m2": -3.14, "asymmetry": 0.0, "Vzz_axis": "along ⟨100⟩ (towards a neighbouring O)", "isotope": "43Ca", "quadrupole_coupling_size_MHz": 3.1, "highest_NQR_line_MHz": 0.664}, "Al": {"Vzz_1e21_V_per_m2": 0.0}, "O": {"Vzz_1e21_V_per_m2": 0.0}}}, "ground_state": {"method": "r²SCAN", "program": "dft", "energy_above_hull_meV_per_atom": 13, "magnetic_order": "ferromagnetic", "kind_of_order_is_decided_in_this_method": false}, "notes_on_the_results": {"notes": ["Among the atoms of Ca, Vzz lies along 3 different directions.", "The remaining notes are on the crystal's structure and ground state.", "The magnetic order is undecided, since a rougher run with opposed spins, which are slight within the atomic spheres, ended near or below parallel spins and wasn't followed up."]}, "run_times": {"this_property": ["r²SCAN single point with electric field gradients, 2 runs (5 atoms, spin-polarised): 23 s (13×13×13 k-mesh) and 33 s (3,456 k-points) on 4 vCPUs (AMD EPYC)."]}}